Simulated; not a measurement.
{"series": "La in the voids of amorphous W–N", "what_changes": "the share of N", "about": "These values are gathered from the members' own records, and the series may have further members that aren't given here. A pair of members is compared in the methods that have both. The methods disagree on it if two put it in opposite orders, each by more than any stated margin, and it's otherwise too close to tell if one is within that margin. Signs are counted likewise. A percentage is null where the mean size is within the margin. Agreement between methods doesn't show that they're right.", "quantities": [{"quantity": "the mean solution energy of an extra atom that was put into a void, against its element, in eV", "methods_and_checks": ["Plane-wave PAW DFT, on paths that a learned potential proposed, in cells of 100 to 120 atoms that learned potentials quenched. The other methods are single points on them, and PBEsol's and RPBE's are scaled to their own volumes. This missed its check. It rests on three loose measurements of Cu's activation energy, with a mark of 25% on average. The last probably includes the energy of solution, and our mean top over the element is 58% under it. We found no value that we could use for amorphous Ta–N, Ta–Si–N, Ti–Si–N, W–N or a carbide. In 32 scored cases in metallic glasses the same barrier was on average 53% off, and too low in all. So these single hops' barriers and rates shouldn't be taken for those of long-range diffusion. No solution energy was checked. Sites differ, so in nitrides and carbides a case's mean solution energy has a standard error of about 0.24 eV (34% of its typical size), and its mean barrier one of 0.23 eV (18%). In other hosts those are 0.16 eV (26%) and 0.18 eV (16%)."], "members": [{"member": "amorphous W₄N", "note": "In 3 of 6 places it took a host atom's site. Its record has doubts on 2 of 6 places.", "r²SCAN": 1.84, "PBEsol": 1.65, "RPBE": 1.73}, {"member": "amorphous W₂N", "note": "In 2 of 6 places it took a host atom's site. Its record has doubts on 2 of 6 places.", "r²SCAN": -1.52, "PBEsol": -1.72, "RPBE": -1.21}, {"member": "amorphous WN", "note": "Its record has doubts on 2 of 6 places.", "r²SCAN": -1.46, "PBEsol": -1.8, "RPBE": -1.21}], "agreement": {"margin": 0.05, "all methods": {"on_each_member's_sign": {"agree": 3, "disagree": 0}, "on_each_pair's_order": {"agree": 2, "disagree": 1}}, "PBEsol against r²SCAN": {"on_each_member's_sign": {"agree": 3, "disagree": 0}, "on_each_pair's_order": {"agree": 2, "disagree": 1}, "mean_difference": -0.243, "mean_absolute_difference_as_percent_of_the_mean_size": 15.1, "mean_absolute_difference_in_changes_between_members_as_percent_of_their_mean_size": 4.5}, "RPBE against r²SCAN": {"on_each_member's_sign": {"agree": 3, "disagree": 0}, "on_each_pair's_order": {"agree": 2, "disagree": 0, "too_close_to_tell": 1}, "mean_difference": 0.15, "mean_absolute_difference_as_percent_of_the_mean_size": 13.9, "mean_absolute_difference_in_changes_between_members_as_percent_of_their_mean_size": 12.5}}}, {"quantity": "the mean barrier of the lowest single hop that was found from where it came to rest, in eV", "methods_and_checks": ["Plane-wave PAW DFT, on paths that a learned potential proposed, in cells of 100 to 120 atoms that learned potentials quenched. The other methods are single points on them, and PBEsol's and RPBE's are scaled to their own volumes. This missed its check. It rests on three loose measurements of Cu's activation energy, with a mark of 25% on average. The last probably includes the energy of solution, and our mean top over the element is 58% under it. We found no value that we could use for amorphous Ta–N, Ta–Si–N, Ti–Si–N, W–N or a carbide. In 32 scored cases in metallic glasses the same barrier was on average 53% off, and too low in all. So these single hops' barriers and rates shouldn't be taken for those of long-range diffusion. No solution energy was checked. Sites differ, so in nitrides and carbides a case's mean solution energy has a standard error of about 0.24 eV (34% of its typical size), and its mean barrier one of 0.23 eV (18%). In other hosts those are 0.16 eV (26%) and 0.18 eV (16%)."], "members": [{"member": "amorphous W₄N", "note": "5 of 6 places gave a value. In 3 of 6 places it took a host atom's site. Its record has doubts on 2 of 6 places.", "r²SCAN": 2.92, "PBEsol": 3.08, "RPBE": 2.74}, {"member": "amorphous W₂N", "note": "4 of 6 places gave a value. In 2 of 6 places it took a host atom's site. Its record has doubts on 2 of 6 places.", "r²SCAN": 3.36, "PBEsol": 3.35, "RPBE": 3.15}, {"member": "amorphous WN", "note": "Its record has doubts on 2 of 6 places.", "r²SCAN": 3.04, "PBEsol": 2.94, "RPBE": 2.67}], "agreement": {"margin": 0.05, "all methods": {"on_each_member's_sign": {"agree": 3, "disagree": 0}, "on_each_pair's_order": {"agree": 2, "disagree": 1}}, "PBEsol against r²SCAN": {"on_each_member's_sign": {"agree": 3, "disagree": 0}, "on_each_pair's_order": {"agree": 2, "disagree": 1}, "mean_difference": 0.0167, "mean_absolute_difference_as_percent_of_the_mean_size": 2.9, "mean_absolute_difference_in_changes_between_members_as_percent_of_their_mean_size": 59.1}, "RPBE against r²SCAN": {"on_each_member's_sign": {"agree": 3, "disagree": 0}, "on_each_pair's_order": {"agree": 2, "disagree": 1}, "mean_difference": -0.253, "mean_absolute_difference_as_percent_of_the_mean_size": 8.2, "mean_absolute_difference_in_changes_between_members_as_percent_of_their_mean_size": 43.2}}}, {"quantity": "the mean energy at that hop's top, against the guest's element, in eV", "methods_and_checks": ["Plane-wave PAW DFT, on paths that a learned potential proposed, in cells of 100 to 120 atoms that learned potentials quenched. The other methods are single points on them, and PBEsol's and RPBE's are scaled to their own volumes. This missed its check. It rests on three loose measurements of Cu's activation energy, with a mark of 25% on average. The last probably includes the energy of solution, and our mean top over the element is 58% under it. We found no value that we could use for amorphous Ta–N, Ta–Si–N, Ti–Si–N, W–N or a carbide. In 32 scored cases in metallic glasses the same barrier was on average 53% off, and too low in all. So these single hops' barriers and rates shouldn't be taken for those of long-range diffusion. No solution energy was checked. Sites differ, so in nitrides and carbides a case's mean solution energy has a standard error of about 0.24 eV (34% of its typical size), and its mean barrier one of 0.23 eV (18%). In other hosts those are 0.16 eV (26%) and 0.18 eV (16%)."], "members": [{"member": "amorphous W₄N", "note": "5 of 6 places gave a value. In 3 of 6 places it took a host atom's site. Its record has doubts on 2 of 6 places.", "r²SCAN": 5.7, "PBEsol": 5.56, "RPBE": 5.36}, {"member": "amorphous W₂N", "note": "4 of 6 places gave a value. In 2 of 6 places it took a host atom's site. Its record has doubts on 2 of 6 places.", "r²SCAN": 2.04, "PBEsol": 1.87, "RPBE": 2.15}, {"member": "amorphous WN", "note": "Its record has doubts on 2 of 6 places.", "r²SCAN": 1.58, "PBEsol": 1.14, "RPBE": 1.46}], "agreement": {"margin": 0.05, "all methods": {"on_each_member's_sign": {"agree": 3, "disagree": 0}, "on_each_pair's_order": {"agree": 3, "disagree": 0}}, "PBEsol against r²SCAN": {"on_each_member's_sign": {"agree": 3, "disagree": 0}, "on_each_pair's_order": {"agree": 3, "disagree": 0}, "mean_difference": -0.25, "mean_absolute_difference_as_percent_of_the_mean_size": 8.0, "mean_absolute_difference_in_changes_between_members_as_percent_of_their_mean_size": 7.3}, "RPBE against r²SCAN": {"on_each_member's_sign": {"agree": 3, "disagree": 0}, "on_each_pair's_order": {"agree": 3, "disagree": 0}, "mean_difference": -0.117, "mean_absolute_difference_as_percent_of_the_mean_size": 6.1, "mean_absolute_difference_in_changes_between_members_as_percent_of_their_mean_size": 10.9}}}]}